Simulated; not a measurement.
{"formula": "Ni5B2", "space_group": "C2/c", "property": "electric field gradients and quadrupole couplings", "method": {"name": "r²SCAN", "program": "our DFT code", "known_error": "In our tests on 74 crystals, 83 quadrupole couplings of various elements lay typically 10% from the measured ones, and within 25% four times in five, though small ones can be far off."}, "notes": ["The gradients are for atoms at rest. Vzz is the tensor's principal value of largest size. A coupling is the size of eQVzz/h, for the isotope's tabulated quadrupole moment Q (Stone, IAEA, INDC(NDS)-0833, 2021). A site's number counts its element's sites in the structure's order."], "caution": "Some of these results are doubtful; see the notes after them.", "values": {"sites": {"Ni1": {"Vzz_1e21_V_per_m2": 1.21, "asymmetry": 0.81, "isotope": "61Ni", "quadrupole_coupling_size_MHz": 4.75, "highest_NQR_line_MHz": 2.62}, "Ni2": {"Vzz_1e21_V_per_m2": -2.02, "asymmetry": 0.62, "isotope": "61Ni", "quadrupole_coupling_size_MHz": 7.93, "highest_NQR_line_MHz": 4.22}, "Ni3": {"Vzz_1e21_V_per_m2": -1.41, "asymmetry": 0.46, "isotope": "61Ni", "quadrupole_coupling_size_MHz": 5.53, "highest_NQR_line_MHz": 2.86}, "B": {"Vzz_1e21_V_per_m2": -0.33, "asymmetry": 0.33, "Vzz_axis": "at 55° to its shortest bond (to Ni)", "isotope": "11B", "quadrupole_coupling_size_MHz": 0.326, "highest_NQR_line_MHz": 0.166}}}, "structure": {"cell": {"a": 11.206, "b": 4.471, "c": 5.102, "beta": 97.51}, "sites": [["Ni", "4e", 0, 0.0839, 0.25], ["Ni", "8f", 0.0929, 0.3889, 0.9268], ["Ni", "8f", 0.2184, 0.0798, 0.3144], ["B", "8f", 0.1119, 0.2035, 0.5802]], "relaxed_in": "r²SCAN", "starting_structure": "a calculated one, made by putting other elements into a structure from the Materials Project or the Crystallography Open Database and relaxing it with the learned potential PET-OMat"}, "ground_state": {"method": "r²SCAN", "program": "our DFT code", "energy_above_hull_meV_per_atom": 0, "magnetic_order": "none"}, "notes_on_the_results": {"notes": ["By Löwdin's projections, B's p orbital along the axis of Vzz holds 0.97 electrons, and the two across it 0.96 each on average. These counts move charge from anions to cations, so they compare only between sites with like neighbours, and to about 0.03 electron. In our tests an imbalance of under 0.2 electron followed the gradient poorly.", "The gradient at Ni1, Ni2 and Ni3 is less sure than the known error says. In our repeats of gradients over 0.3 × 10²¹ V/m² that passed our other checks, our DFT code's and VASP's sizes differed by over a quarter at 17 of 48 sites of Ni and 12 of 44 of Ir, against 4% of all others.", "At Ni1, Ni2 and Ni3, a coarser mesh of k-points may change the gradient by up to a quarter, or by 0.04 × 10²¹ V/m² where it is small.", "Where the asymmetry is near 1, Vzz's sign and axis say little."]}, "run_times": {"this_property": ["Our DFT code, r²SCAN single point with electric field gradients, 2 runs (14 atoms): 23 s (750 k-points) and 24 s (1,536 k-points) on 16 vCPUs (AMD EPYC).", "Our DFT code, r²SCAN single point (14 atoms, 750 k-points): 30 s on 16 vCPUs (AMD EPYC).", "Together these used 21 vCPU-minutes."]}}